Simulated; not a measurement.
{"formula": "Cu2HgI4", "space_group": "I-42m", "property": "relaxed structure and formation energy", "method": {"name": "r²SCAN+rVV10", "program": "dft", "known_error": "On compounds with a large volume per atom in our tests, it missed measured formation enthalpies by 0.06 eV per atom and volumes by 1.7% on average. Its competing phases and elements may have used any of our builds. Put on one zero, their energies agreed within 0.13 meV per atom in nine of ten, but about one magnetic run in fifty ended in another state."}, "notes": ["A learned potential took the relaxation's first steps, and DFT finished it. No distortion of lower symmetry was looked for, except any that an order of spins or orbitals brings, so the crystal may be unstable against one.", "The values with spin–orbit coupling rest on a further run, with no atom moved. All the others leave it out.", "The hull is built from a list of measured and predicted phases of these elements, in the same method. Most of those were relaxed by a learned potential and then loosely by DFT, which in a few left the potential's cell as it was.", "In our tests the cohesive energies of 22 transition metals missed by 0.4 eV per atom on average, and a compound carries its elements' errors in proportion.", "The formation energy is relative to fcc Cu, solid Hg and solid I₂.", "r²SCAN binds monovalent Cu in halides too weakly against divalent Cu and the metal, by 0.3 to 0.5 eV for each Cu atom in our tests against measurement. So it makes the real CuCl, CuBr and CuI unstable, and halides with less Cu too stable.", "r²SCAN+rVV10 puts Cu's and Ag's filled d levels too high, so such a compound's gap is typically 1 to 2 eV too narrow, and can close.", "With spin–orbit coupling a gap in r²SCAN+rVV10 is usually too narrow, so it needn't be nearer the real one than the gap without."], "structure": {"cell": {"a": 6.03, "c": 12.348}, "sites": [["Cu", "4d", 0, 0.5, 0.25], ["Hg", "2a", 0, 0, 0], ["I", "8i", 0.2273, 0.2273, 0.3692]], "relaxed_in": "r²SCAN+rVV10", "before_relaxation": {"source": "a measured one from the Crystallography Open Database", "space_group": "I-42m", "cell": {"a": 6.092, "c": 12.243}, "sites": [["Cu", "4d", 0, 0.5, 0.25], ["Hg", "2a", 0, 0, 0], ["I", "8i", 0.23, 0.23, 0.37]]}}, "values": {"formation_energy_eV_per_atom": -0.248, "energy_above_hull_meV_per_atom": 5, "cohesive_energy_eV_per_atom": 2.36, "band_gap_eV": 0.88, "gap_is_direct": true, "least_direct_gap_eV": 0.88, "density_g_per_cm3": 6.18, "volume_Å3_per_atom": 32.07, "magnetic_order": "none", "formation_energy_with_spin_orbit_eV_per_atom": -0.239, "band_gap_with_spin_orbit_eV": 0.73, "least_direct_gap_with_spin_orbit_eV": 0.73, "dimensions_of_bonding": 3, "is_polar": false, "nearest_neighbours_Å": {"Cu–I": 2.6, "Hg–I": 2.83}, "neighbours": {"Cu": "4 I at 2.60 Å [CuI₄ tetrahedron]", "Hg": "4 I at 2.83 Å [HgI₄ tetrahedron]", "I": "2 Cu at 2.60 Å and 1 Hg at 2.83 Å"}, "lowest_mixture_of_other_formulas": [{"formula": "Cu4I5", "space_group": "I-4", "share_of_atoms": 0.514, "formation_energy_eV_per_atom": -0.215, "structure_is_from": "OQMD"}, {"formula": "HgI2", "space_group": "Cmc2_1", "share_of_atoms": 0.429, "formation_energy_eV_per_atom": -0.332, "structure_is_from": "the Materials Project"}, {"formula": "Cu", "share_of_atoms": 0.057}], "energy_above_that_mixture_meV_per_atom": 5}, "measured": ["Measured at an unlisted temperature: a = 6.092 Å and c = 12.243 Å (Hahn et al., Zeitschrift für anorganische und allgemeine Chemie 279, 271, 1955; COD 1537361). The relaxed volume is 1.2% smaller. In the measured cell, the relaxed fractional coordinates put every atom within 0.03 Å of its measured place.", "Measured on Cu2HgI4 (I-42m): band gap 1.96 eV (film, optical measurement).", "Measured: density 6.116 g/cm³ (tetragonal (red)).", "Measured: density 6.009 g/cm³.", "Measured: volume 32.45 Å³/atom (diffraction)."], "notes_on_the_results": {"notes": ["Through its 4 I, Cu shares corners with 4 Cu (Cu–I–Cu 110°) and 4 Hg. Through its 4 I, Hg shares corners with 8 Cu.", "Another structure of this formula, one built by analogy with a form of Ag₂HgI₄, in space group I-4, lies 1 meV per atom above the crystal, which counts as a tie, and has nearly the same volume.", "The relaxed crystal is itself among the listed phases, one from the Materials Project, and the Materials Project or the COD lists a sample in its space group.", "No lower state came from starting with parallel or opposed spins.", "The band gap is direct, at Γ."]}, "run_times": {"relaxation_and_ground_state": ["r²SCAN+rVV10 single point, 6 runs (7 atoms): from 8 s (75 k-points, light settings) to 20 s (36 k-points, spin-polarised) on 4 vCPUs (AMD EPYC), summing to 87 s.", "r²SCAN+rVV10 relaxation (7 atoms, 75 k-points, 6 steps): 18 s on 4 vCPUs (AMD EPYC).", "r²SCAN+rVV10 single point with band energies, 2 runs (7 atoms, 5×5×5 k-mesh): 12 s (bands at 3 k-points) and 29 s (bands at 70 k-points) on 4 vCPUs (AMD EPYC).", "r²SCAN+rVV10+SOC single point with band energies, 2 runs (7 atoms, 75 k-points): 11 s (bands at 9 k-points) and 18 s (with a search for the band edges over many further k-points) on 16 vCPUs (AMD EPYC).", "Together these used 17 vCPU-minutes."]}}